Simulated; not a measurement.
{"formula": "Mo2Se3S", "space_group": "P3m1", "property": "infrared spectrum", "method": {"name": "r²SCAN+rVV10, from the harmonic vibrations at Γ and the Born charges, with the response to a field in r²SCAN", "program": "dft", "known_error": "In our tests of r²SCAN on 200 measured infrared and Raman lines of 41 crystals, half of the frequencies were within 1.6% and nine in ten within 7%, soft ones worst, but no intensity was compared with a measurement."}, "notes": ["By symmetry, the optical modes are 5A1 + 5E, seen in both Raman and infrared spectra.", "Only a few kinds of bond are examined in naming a mode's motion, so it may also stretch others.", "The lines are at their harmonic, transverse frequencies. Stability away from Γ wasn't calculated. Intensities are areas, averaged over directions and for a mole of the formula as it's written. A relative one has the largest as 100. Brackets give the direction of the field that is absorbed. Only the main shares of the kinetic energy are given."], "caution": "The crystal's structure or ground state is in some doubt; see the notes after the results.", "values": {"infrared_active_lines": 10, "strongest_line_cm-1": 290, "its_intensity_km_per_mol": 89.7, "total_intensity_km_per_mol": 164, "highest_polar_longitudinal_frequency_cm-1": 438, "lines": [{"frequency_cm-1": 26, "symmetry": "E (⊥ c)", "relative_intensity": 0, "raman_active": true, "kinetic_energy": "Se 49%, Mo 42%"}, {"frequency_cm-1": 46, "symmetry": "A1 (∥ c)", "relative_intensity": 0, "raman_active": true, "kinetic_energy": "Se 49%, Mo 43%"}, {"frequency_cm-1": 170, "symmetry": "E (⊥ c)", "relative_intensity": 0, "raman_active": true, "kinetic_energy": "Se 100%"}, {"frequency_cm-1": 206, "symmetry": "E (⊥ c)", "relative_intensity": 19, "raman_active": true, "kinetic_energy": "Se 57%, S 28%, Mo 15%"}, {"frequency_cm-1": 246, "symmetry": "A1 (∥ c)", "relative_intensity": 0, "raman_active": true, "kinetic_energy": "Se 100%", "motion": "stretches Mo–Se"}, {"frequency_cm-1": 290, "symmetry": "E (⊥ c)", "relative_intensity": 100, "raman_active": true, "kinetic_energy": "Mo 62%, Se 38%", "motion": "stretches Mo–Se"}, {"frequency_cm-1": 294, "symmetry": "A1 (∥ c)", "relative_intensity": 3, "raman_active": true, "kinetic_energy": "Se 61%, Mo 21%, S 18%", "motion": "stretches Mo–Se"}, {"frequency_cm-1": 347, "symmetry": "E (⊥ c)", "relative_intensity": 44, "raman_active": true, "kinetic_energy": "S 57%, Mo 39%", "motion": "stretches Mo–S"}, {"frequency_cm-1": 357, "symmetry": "A1 (∥ c)", "relative_intensity": 9, "raman_active": true, "kinetic_energy": "Mo 62%, Se 38%", "motion": "stretches Mo–Se"}, {"frequency_cm-1": 437, "symmetry": "A1 (∥ c)", "relative_intensity": 7, "raman_active": true, "kinetic_energy": "S 66%, Mo 32%", "motion": "stretches Mo–S"}]}, "structure": {"cell": {"a": 3.271, "c": 12.923}, "sites": [["Mo", "1a", 0, 0, 0], ["Mo", "1b", "1/3", "2/3", 0.4902], ["Se", "1a", 0, 0, 0.361], ["Se", "1a", 0, 0, 0.6193], ["Se", "1b", "1/3", "2/3", 0.8699], ["S", "1b", "1/3", "2/3", 0.117]], "relaxed_in": "r²SCAN+rVV10", "starting_structure": "a calculated one from the Open Quantum Materials Database"}, "ground_state": {"method": "r²SCAN+rVV10", "program": "dft", "energy_above_hull_meV_per_atom": 7, "magnetic_order": "none"}, "notes_on_the_results": {"notes": ["The Born charges, as means over directions and each element's atoms, are −1.19 for Mo, 0.69 for Se and 0.30 for S. A line's dipole needn't follow from the mean Born charges, since their principal values run from −1.66 to −0.67 for Mo and from 0.25 to 0.89 for Se.", "The remaining notes are on the crystal's structure and ground state.", "At its size, the gap in r²SCAN+rVV10 is typically 20 to 40% too narrow, by our tests, and can be under half the real one."]}, "run_times": {"this_property": ["r²SCAN+rVV10 finite-difference Γ-point phonons with their ground state (6 atoms, 225 k-points): 26 s on 16 vCPUs (AMD EPYC).", "r²SCAN DFPT permittivity and Born charges with their ground state (6 atoms, 225 k-points, further k-points of its own for the field's response): 12 s on 16 vCPUs (AMD EPYC).", "Together these used 10 vCPU-minutes."]}}